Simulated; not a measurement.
{"material": "Re on O-terminated diamond(110)", "family": "contacts to diamond", "design": {"semiconductor": "diamond", "face": "(110)", "contact": "Re", "termination": "O"}, "name": "Re on O-terminated diamond(110)", "semiconductor": "diamond", "semiconductor_face": "(110)", "contact": "Re", "contact_structure": "hcp", "contact_space_group": "P6_3/mmc", "spin": "none, so any magnetic order is left out", "terminating_element": "O", "segregated_element": null, "method": "Periodic cells of alternating semiconductor and contact, each with two interfaces and its own orientation of the contact, which takes the strain. The learned potential PET-MAD chose each cell's endings and arrangement. Our DFT code then relaxed all but the semiconductor's middle in r²SCAN (PAW, 480 eV). A barrier joins r²SCAN's Fermi level to the bulk's HSE06 band edges through the electrostatic potential in that middle, with spin–orbit coupling in the valence edge. It and the interface energy are means of the cell's two interfaces. The interface energy is against the bulk semiconductor and the strained contact, whose strain energy is the learned potential's, at the chemical potentials given, which are in the middle of any range that is left free, and against the pure element for any added atoms. That with no reservoir has each cell at the potentials that favour it least, of those that the two crystals allow. A relaxation has settled once its forces are under 0.12 eV/Å and the next step promises under 0.03 eV, or once they are under 0.35 eV/Å and two steps have gained under 0.03 eV.", "check_against_measurements": {"summary": "This method failed its comparison with measurements on such contacts. Against published hole barriers of 38 contacts on bare or terminated diamond, it was 0.62 eV off (root mean square), and 0.31 eV too high on average. The difference between two contacts or terminations was 0.66 eV off, which ties with the 0.67 eV of predicting none. Compounds and interface energies are unchecked. That comparison came before terminated faces were made to keep their order, and a rerun of most of those cases was no better. The calculated gap is 5.30 eV, against a measured 5.47 (as quoted by Baumann and Nemanich, Journal of Applied Physics 83, 2072, 1998). So these values are this method's, and aren't known to be a real contact's.", "properties": {}}, "notes": ["every interface is clean and at 0 K; the search lets the outer 3 to 4 Å of each crystal mix, which for a reactive metal can take up most or all of the contact, as that may be only 11 Å thick", "the search is short and can miss the lowest arrangement, and the barriers have no image lowering or band bending", "the k-mesh is shifted to leave out the zone's centre, so states at a band's very edge aren't sampled; a negative barrier means that the Fermi level lies in the band, and its size is rough", "VASP supplied the band edges' small steps from the k-mesh to the true extrema, and the spin–orbit shift", "each face has one terminating atom for each of its outer atoms, and the search favoured arrangements that keep that layer on it under the contact"], "electron_barrier_eV": 3.7, "hole_barrier_eV": 1.59, "hse06_band_gap_eV": 5.3, "interface_energy_J_per_m2": 0.86, "interface_energy_with_no_reservoir_J_per_m2": 0.86, "values_are": "means over the cells", "cells_without_a_result": 0, "barrier_standard_error_eV": 0.37, "barrier_standard_error_is": "from the 0.52 eV by which such a contact's cells usually scatter", "chemical_potentials_against_the_elements_eV": {"C": 0.0, "Re": 0.0}, "cells": [{"contact_face": "(0001)", "contact_strains_percent": [5.4, 3.3], "area_angstrom2": 35.9, "formula": "C128O16Re40", "electron_barrier_eV": 3.78, "hole_barrier_eV": 1.51, "interface_energy_J_per_m2": 0.86, "k_mesh": [6, 4, 1], "largest_force_eV_per_angstrom": 0.266, "relaxation_settled": true, "thickest_mixed_layer_angstrom": 0.0, "contact_atoms": 40, "contact_atoms_over_3.6_angstrom_from_the_semiconductors": 30, "structure_from_the_learned_potential": {"lattice_angstrom": [[-5.035, 0.0, 0.0], [-2.518, -7.121, 0.0], [-2.094, 0.342, 39.715]], "species": ["Re", "Re", "Re", "Re", "Re", "Re", "Re", "Re", "Re", "Re", "O", "O", "O", "O", "O", "O", "O", "O", "C", "C", "C", "C", "C", "C", "C", "C", "C", "C", "C", "C", "C", "C", "C", "C", "C", "C", "C", "C", "C", "C", "C", "C", "C", "C", "C", "C", "C", "C", "C", "C", "C", "C", "C", "C", "C", "C", "C", "C", "C", "C", "C", "C", "C", "C", "C", "C", "C", "C", "C", "C", "C", "C", "C", "C", "C", "C", "C", "C", "C", "C", "C", "C", "C", "C", "C", "C", "C", "C", "C", "C", "C", "C", "C", "C", "C", "C", "C", "C", "C", "C", "C", "C", "C", "C", "C", "C", "C", "C", "C", "C", "C", "C", "C", "C", "C", "C", "C", "C", "C", "C", "C", "C", "C", "C", "C", "C", "C", "C", "C", "C", "C", "C", "C", "C", "C", "C", "C", "C", "C", "C", "C", "C", "C", "C", "C", "C", "O", "O", "O", "O", "O", "O", "O", "O", "Re", "Re", "Re", "Re", "Re", "Re", "Re", "Re", "Re", "Re", "Re", "Re", "Re", "Re", "Re", "Re", "Re", "Re", "Re", "Re", "Re", "Re", "Re", "Re", "Re", "Re", "Re", "Re", "Re", "Re"], "cartesian_positions_angstrom": [[-2.953, -4.149, -14.509], [-5.476, -2.695, -14.509], [-5.442, -5.599, -14.421], [-2.878, -1.253, -14.406], [-2.923, -6.962, -14.289], [-3.829, -2.644, -12.521], [-6.204, -4.163, -12.456], [-1.248, -1.579, -12.212], [-6.264, -6.808, -12.166], [-3.808, -5.257, -12.116], [-5.062, -0.682, -10.938], [-2.517, -0.696, -10.933], [-2.516, -4.306, -10.898], [-5.022, -4.296, -10.84], [-3.785, -2.569, -10.501], [-1.272, -2.558, -10.457], [-3.766, -6.156, -10.401], [-6.31, -6.198, -10.33], [-2.535, -0.945, -9.471], [-5.04, -0.943, -9.474], [-2.509, -4.52, -9.444], [-3.788, -1.804, -9.417], [-5.035, -4.532, -9.423], [-1.268, -1.777, -9.375], [-6.296, -5.359, -9.324], [-3.766, -5.361, -9.33], [-2.522, -3.542, -8.221], [-5.033, -3.544, -8.213], [-2.518, -7.114, -8.201], [-5.046, -7.11, -8.205], [-3.78, -2.68, -8.174], [-1.261, -2.678, -8.163], [-3.779, -6.248, -8.134], [-6.301, -6.242, -8.12], [-5.037, -0.903, -6.933], [-2.52, -0.904, -6.938], [-3.779, -1.788, -6.928], [-2.523, -4.456, -6.932], [-5.038, -4.453, -6.932], [-1.259, -1.79, -6.92], [-3.781, -5.344, -6.906], [-6.296, -5.343, -6.899], [-2.519, -7.124, -5.666], [-5.036, -7.122, -5.672], [-3.78, -2.674, -5.668], [-5.036, -3.564, -5.669], [-3.775, -6.232, -5.658], [-2.524, -3.562, -5.674], [-1.263, -2.676, -5.663], [-6.298, -6.232, -5.653], [-5.038, -0.895, -4.406], [-2.52, -0.89, -4.408], [-2.517, -4.451, -4.408], [-3.777, -1.784, -4.408], [-3.776, -5.343, -4.403], [-1.263, -1.784, -4.406], [-5.036, -4.455, -4.404], [-6.295, -5.343, -4.402], [-5.036, -3.561, -3.147], [-6.294, -6.231, -3.147], [-2.518, -3.561, -3.147], [-3.777, -6.231, -3.147], [-2.518, 0.0, -3.147], [-3.777, -2.67, -3.147], [0.0, 0.0, -3.147], [-1.259, -2.67, -3.147], [-3.777, -1.78, -1.888], [-5.036, -4.451, -1.888], [-1.259, -1.78, -1.888], [-2.518, -4.451, -1.888], [-3.777, -5.341, -1.888], [-2.518, -0.89, -1.888], [-6.294, -5.341, -1.888], [-5.036, -0.89, -1.888], [-2.518, 0.0, -0.629], [-3.777, -2.67, -0.629], [0.0, 0.0, -0.629], [-1.259, -2.67, -0.629], [-2.518, -3.561, -0.629], [-3.777, -6.231, -0.629], [-5.036, -3.561, -0.629], [-6.294, -6.231, -0.629], [-3.777, -5.341, 0.629], [-2.518, -0.89, 0.629], [-6.294, -5.341, 0.629], [-5.036, -0.89, 0.629], [-1.259, -1.78, 0.629], [-2.518, -4.451, 0.629], [-3.777, -1.78, 0.629], [-5.036, -4.451, 0.629], [-2.518, -3.561, 1.888], [-3.777, -6.231, 1.888], [-5.036, -3.561, 1.888], [-6.294, -6.231, 1.888], [0.0, 0.0, 1.888], [-1.259, -2.67, 1.888], [-2.518, 0.0, 1.888], [-3.777, -2.67, 1.888], [-1.259, -1.78, 3.147], [-2.518, -4.451, 3.147], [-3.777, -1.78, 3.147], [-5.036, -4.451, 3.147], [-6.294, -5.341, 3.147], [-5.036, -0.89, 3.147], [-3.777, -5.341, 3.147], [-2.518, -0.89, 3.147], [-5.034, -3.563, 4.402], [-5.033, -7.118, 4.406], [-2.512, -3.561, 4.4], [-3.774, -2.674, 4.403], [-5.032, -0.002, 4.407], [-3.772, -6.234, 4.405], [-6.294, -6.234, 4.406], [-1.254, -2.67, 4.407], [-5.032, -4.452, 5.657], [-2.514, -4.45, 5.648], [-2.516, -0.891, 5.66], [-3.772, -5.341, 5.668], [-5.031, -0.89, 5.665], [-6.293, -5.341, 5.666], [-3.774, -1.78, 5.666], [-1.256, -1.775, 5.67], [-2.518, -3.566, 6.896], [-5.036, -3.562, 6.907], [-2.514, -0.005, 6.914], [-6.293, -6.244, 6.93], [-5.036, -0.005, 6.925], [-3.774, -2.674, 6.927], [-1.262, -2.673, 6.931], [-3.774, -6.236, 6.936], [-2.514, -4.462, 8.117], [-5.042, -4.466, 8.133], [-2.515, -0.888, 8.163], [-5.034, -0.896, 8.171], [-6.298, -5.332, 8.199], [-3.774, -5.325, 8.208], [-3.777, -1.761, 8.214], [-1.257, -1.758, 8.222], [-2.511, -3.579, 9.322], [-5.038, -3.584, 9.332], [-5.028, -7.111, 9.376], [-5.029, -0.02, 9.415], [-3.771, -2.754, 9.425], [-1.26, -2.742, 9.443], [-6.294, -6.281, 9.469], [-3.762, -6.277, 9.475], [-2.509, -4.425, 10.327], [-5.036, -4.387, 10.4], [-2.509, -0.777, 10.451], [-5.042, -0.798, 10.49], [-3.793, -2.518, 10.845], [-1.259, -2.52, 10.906], [-3.78, -6.046, 10.942], [-6.277, -6.034, 10.94], [-5.003, -3.493, 12.121], [-2.552, -5.03, 12.167], [-5.056, -6.925, 12.215], [-2.614, -2.39, 12.463], [-4.99, -0.876, 12.513], [-5.889, -5.19, 14.288], [-3.415, -6.604, 14.403], [-3.377, -3.828, 14.423], [-3.344, -0.923, 14.509], [-5.866, -2.378, 14.509], [-2.522, -2.399, 16.637], [-5.056, -0.922, 16.622], [-5.042, -6.611, 16.624], [-2.467, -5.216, 16.564], [-5.038, -3.824, 16.616], [-5.874, -2.374, 18.773], [-3.362, -0.941, 18.768], [-3.36, -6.63, 18.763], [-5.895, -5.213, 18.801], [-3.36, -3.807, 18.782], [-2.516, -2.366, 20.942], [-5.033, -0.934, 20.934], [-5.019, -6.644, 20.914], [-2.52, -5.236, 20.955], [-5.036, -3.799, 20.95], [-5.856, -2.343, 23.094], [-3.355, -0.92, 23.092], [-3.412, -6.646, 23.155], [-5.872, -5.253, 23.103], [-3.355, -3.821, 23.081]]}, "structure_relaxed_in_r2scan": {"lattice_angstrom": [[-5.035, 0.0, 0.0], [-2.518, -7.121, 0.0], [-2.06, 0.38, 39.732]], "species": ["Re", "Re", "Re", "Re", "Re", "Re", "Re", "Re", "Re", "Re", "O", "O", "O", "O", "O", "O", "O", "O", "C", "C", "C", "C", "C", "C", "C", "C", "C", "C", "C", "C", "C", "C", "C", "C", "C", "C", "C", "C", "C", "C", "C", "C", "C", "C", "C", "C", "C", "C", "C", "C", "C", "C", "C", "C", "C", "C", "C", "C", "C", "C", "C", "C", "C", "C", "C", "C", "C", "C", "C", "C", "C", "C", "C", "C", "C", "C", "C", "C", "C", "C", "C", "C", "C", "C", "C", "C", "C", "C", "C", "C", "C", "C", "C", "C", "C", "C", "C", "C", "C", "C", "C", "C", "C", "C", "C", "C", "C", "C", "C", "C", "C", "C", "C", "C", "C", "C", "C", "C", "C", "C", "C", "C", "C", "C", "C", "C", "C", "C", "C", "C", "C", "C", "C", "C", "C", "C", "C", "C", "C", "C", "C", "C", "C", "C", "C", "C", "O", "O", "O", "O", "O", "O", "O", "O", "Re", "Re", "Re", "Re", "Re", "Re", "Re", "Re", "Re", "Re", "Re", "Re", "Re", "Re", "Re", "Re", "Re", "Re", "Re", "Re", "Re", "Re", "Re", "Re", "Re", "Re", "Re", "Re", "Re", "Re"], "cartesian_positions_angstrom": [[-2.98, -4.073, -14.579], [-5.517, -2.648, -14.534], [-5.43, -5.575, -14.434], [-2.871, -1.21, -14.388], [-2.958, -6.918, -14.313], [-3.847, -2.624, -12.537], [-6.22, -4.197, -12.385], [-1.195, -1.668, -12.173], [-6.357, -6.804, -12.177], [-3.764, -5.205, -12.113], [-5.075, -0.688, -10.925], [-2.508, -0.714, -10.998], [-2.504, -4.294, -10.858], [-5.022, -4.284, -10.817], [-3.777, -2.57, -10.514], [-1.26, -2.565, -10.423], [-3.789, -6.153, -10.423], [-6.279, -6.227, -10.315], [-2.53, -0.93, -9.483], [-5.03, -0.933, -9.464], [-2.507, -4.528, -9.433], [-3.781, -1.801, -9.43], [-5.043, -4.53, -9.417], [-1.265, -1.758, -9.369], [-6.295, -5.371, -9.319], [-3.776, -5.37, -9.342], [-2.517, -3.54, -8.224], [-5.042, -3.539, -8.22], [-2.515, -7.115, -8.201], [-5.04, -7.113, -8.208], [-3.778, -2.677, -8.181], [-1.265, -2.661, -8.154], [-3.774, -6.252, -8.142], [-6.295, -6.245, -8.116], [-5.035, -0.898, -6.93], [-2.52, -0.899, -6.934], [-3.777, -1.785, -6.93], [-2.519, -4.451, -6.933], [-5.035, -4.448, -6.929], [-1.26, -1.781, -6.909], [-3.778, -5.341, -6.917], [-6.295, -5.34, -6.902], [-2.521, -7.114, -5.666], [-5.035, -7.114, -5.67], [-3.776, -2.663, -5.665], [-5.034, -3.553, -5.668], [-3.779, -6.222, -5.662], [-2.521, -3.555, -5.67], [-1.261, -2.668, -5.658], [-6.296, -6.226, -5.654], [-5.036, -0.892, -4.409], [-2.518, -0.888, -4.411], [-2.519, -4.451, -4.408], [-3.775, -1.778, -4.404], [-3.778, -5.341, -4.402], [-1.261, -1.779, -4.404], [-5.037, -4.451, -4.408], [-6.296, -5.342, -4.4], [-5.036, -3.561, -3.147], [-6.294, -6.231, -3.147], [-2.518, -3.561, -3.147], [-3.777, -6.231, -3.147], [-2.518, 0.0, -3.147], [-3.777, -2.67, -3.147], [0.0, 0.0, -3.147], [-1.259, -2.67, -3.147], [-3.777, -1.78, -1.888], [-5.036, -4.451, -1.888], [-1.259, -1.78, -1.888], [-2.518, -4.451, -1.888], [-3.777, -5.341, -1.888], [-2.518, -0.89, -1.888], [-6.294, -5.341, -1.888], [-5.036, -0.89, -1.888], [-2.518, 0.0, -0.629], [-3.777, -2.67, -0.629], [0.0, 0.0, -0.629], [-1.259, -2.67, -0.629], [-2.518, -3.561, -0.629], [-3.777, -6.231, -0.629], [-5.036, -3.561, -0.629], [-6.294, -6.231, -0.629], [-3.777, -5.341, 0.629], [-2.518, -0.89, 0.629], [-6.294, -5.341, 0.629], [-5.036, -0.89, 0.629], [-1.259, -1.78, 0.629], [-2.518, -4.451, 0.629], [-3.777, -1.78, 0.629], [-5.036, -4.451, 0.629], [-2.518, -3.561, 1.888], [-3.777, -6.231, 1.888], [-5.036, -3.561, 1.888], [-6.294, -6.231, 1.888], [0.0, 0.0, 1.888], [-1.259, -2.67, 1.888], [-2.518, 0.0, 1.888], [-3.777, -2.67, 1.888], [-1.259, -1.78, 3.147], [-2.518, -4.451, 3.147], [-3.777, -1.78, 3.147], [-5.036, -4.451, 3.147], [-6.294, -5.341, 3.147], [-5.036, -0.89, 3.147], [-3.777, -5.341, 3.147], [-2.518, -0.89, 3.147], [-5.033, -3.561, 4.403], [-5.033, -7.121, 4.404], [-2.518, -3.56, 4.4], [-3.776, -2.669, 4.408], [-5.035, 0.004, 4.403], [-3.776, -6.229, 4.41], [-6.292, -6.232, 4.409], [-1.257, -2.67, 4.41], [-5.035, -4.445, 5.66], [-2.517, -4.444, 5.654], [-2.517, -0.888, 5.659], [-3.776, -5.336, 5.671], [-5.036, -0.886, 5.662], [-6.294, -5.336, 5.667], [-3.778, -1.774, 5.67], [-1.257, -1.776, 5.674], [-2.52, -3.56, 6.904], [-5.04, -3.561, 6.914], [-2.518, -0.002, 6.912], [-6.297, -6.243, 6.929], [-5.039, -0.006, 6.926], [-3.78, -2.67, 6.93], [-1.262, -2.67, 6.937], [-3.777, -6.241, 6.936], [-2.519, -4.466, 8.117], [-5.042, -4.469, 8.14], [-2.516, -0.884, 8.156], [-5.038, -0.893, 8.181], [-6.299, -5.337, 8.199], [-3.777, -5.332, 8.208], [-3.776, -1.759, 8.22], [-1.262, -1.759, 8.226], [-2.52, -3.591, 9.319], [-5.043, -3.584, 9.338], [-5.033, -7.101, 9.371], [-5.035, -0.015, 9.43], [-3.772, -2.75, 9.416], [-1.276, -2.745, 9.434], [-6.3, -6.272, 9.465], [-3.77, -6.268, 9.486], [-2.537, -4.444, 10.317], [-5.029, -4.364, 10.42], [-2.521, -0.784, 10.427], [-5.038, -0.781, 10.517], [-3.796, -2.511, 10.819], [-1.282, -2.513, 10.858], [-3.789, -6.058, 10.998], [-6.258, -6.028, 10.924], [-5.06, -3.429, 12.11], [-2.449, -5.028, 12.174], [-5.109, -7.007, 12.177], [-2.606, -2.421, 12.392], [-4.983, -0.844, 12.544], [-5.843, -5.085, 14.308], [-3.455, -6.533, 14.388], [-3.381, -3.782, 14.446], [-3.317, -0.902, 14.526], [-5.842, -2.311, 14.596], [-2.531, -2.34, 16.668], [-5.005, -0.865, 16.65], [-4.99, -6.557, 16.632], [-2.376, -5.176, 16.543], [-4.986, -3.724, 16.674], [-5.841, -2.307, 18.773], [-3.351, -0.881, 18.771], [-3.397, -6.561, 18.743], [-5.929, -5.153, 18.805], [-3.339, -3.748, 18.792], [-2.52, -2.295, 20.962], [-4.982, -0.874, 20.94], [-4.932, -6.559, 20.951], [-2.472, -5.174, 20.983], [-5.022, -3.709, 20.963], [-5.857, -2.261, 23.092], [-3.377, -0.837, 23.077], [-3.465, -6.572, 23.187], [-5.903, -5.117, 23.077], [-3.314, -3.724, 23.072]]}}, {"contact_face": "(0001)", "contact_strains_percent": [5.4, -3.2], "area_angstrom2": 53.8, "formula": "C156O24Re48", "electron_barrier_eV": 3.62, "hole_barrier_eV": 1.67, "interface_energy_J_per_m2": 0.85, "k_mesh": [6, 4, 1], "largest_force_eV_per_angstrom": 0.287, "relaxation_settled": true, "thickest_mixed_layer_angstrom": 0.0, "contact_atoms": 48, "contact_atoms_over_3.6_angstrom_from_the_semiconductors": 32, "structure_from_the_learned_potential": {"lattice_angstrom": [[5.035, 0.0, 0.0], [0.0, 10.682, 0.0], [-0.396, 2.069, 31.936]], "species": ["Re", "Re", "Re", "Re", "Re", "Re", "Re", "Re", "Re", "Re", "Re", "Re", "Re", "Re", "Re", "Re", "O", "O", "O", "O", "O", "O", "O", "O", "O", "O", "O", "O", "C", "C", "C", "C", "C", "C", "C", "C", "C", "C", "C", "C", "C", "C", "C", "C", "C", "C", "C", "C", "C", "C", "C", "C", "C", "C", "C", "C", "C", "C", "C", "C", "C", "C", "C", "C", "C", "C", "C", "C", "C", "C", "C", "C", "C", "C", "C", "C", "C", "C", "C", "C", "C", "C", "C", "C", "C", "C", "C", "C", "C", "C", "C", "C", "C", "C", "C", "C", "C", "C", "C", "C", "C", "C", "C", "C", "C", "C", "C", "C", "C", "C", "C", "C", "C", "C", "C", "C", "C", "C", "C", "C", "C", "C", "C", "C", "C", "C", "C", "C", "C", "C", "C", "C", "C", "C", "C", "C", "C", "C", "C", "C", "C", "C", "C", "C", "C", "C", "C", "C", "C", "C", "C", "C", "C", "C", "C", "C", "C", "C", "C", "C", "C", "C", "C", "C", "C", "C", "C", "C", "C", "C", "C", "C", "C", "C", "C", "C", "C", "C", "C", "C", "C", "C", "C", "C", "O", "O", "O", "O", "O", "O", "O", "O", "O", "O", "O", "O", "Re", "Re", "Re", "Re", "Re", "Re", "Re", "Re", "Re", "Re", "Re", "Re", "Re", "Re", "Re", "Re", "Re", "Re", "Re", "Re", "Re", "Re", "Re", "Re", "Re", "Re", "Re", "Re", "Re", "Re", "Re", "Re"], "cartesian_positions_angstrom": [[1.688, 10.081, -13.35], [4.141, 0.768, -13.306], [1.679, 4.729, -13.291], [4.116, 8.741, -13.306], [4.194, 6.115, -13.274], [4.156, 3.387, -13.215], [1.615, 7.45, -13.219], [1.643, 2.082, -13.088], [0.021, 10.07, -11.37], [2.557, 6.174, -11.263], [4.931, 4.743, -11.212], [2.624, 0.629, -11.057], [2.583, 8.808, -10.976], [4.924, 2.137, -10.887], [2.586, 3.59, -10.862], [4.978, 7.382, -10.871], [1.276, 4.616, -9.672], [1.238, 1.156, -9.723], [3.786, 1.187, -9.598], [3.759, 4.606, -9.577], [1.244, 8.214, -9.571], [3.806, 8.224, -9.525], [2.516, 10.054, -9.37], [5.028, 9.985, -9.33], [2.527, 6.317, -9.199], [0.002, 6.339, -9.174], [2.479, 2.768, -9.112], [0.038, 2.757, -9.064], [1.251, 0.866, -8.235], [3.783, 0.858, -8.203], [5.039, 10.682, -8.195], [2.513, 0.021, -8.169], [1.267, 7.934, -8.174], [1.258, 4.418, -8.163], [3.777, 4.384, -8.151], [3.775, 7.927, -8.149], [2.52, 7.077, -8.116], [0.006, 7.1, -8.073], [2.505, 3.572, -8.058], [0.008, 3.582, -8.054], [3.778, 8.925, -6.968], [1.262, 8.922, -6.973], [1.253, 1.809, -6.949], [3.779, 1.805, -6.943], [2.515, 9.796, -6.943], [0.006, 9.795, -6.945], [1.261, 5.376, -6.933], [3.778, 5.359, -6.93], [2.523, 6.225, -6.881], [5.035, 6.231, -6.865], [2.513, 2.674, -6.867], [5.036, 2.68, -6.856], [1.259, 0.887, -5.691], [3.777, 0.888, -5.682], [3.775, 8.021, -5.677], [2.518, 0.002, -5.676], [1.264, 8.024, -5.677], [0.001, 10.682, -5.682], [1.257, 4.452, -5.666], [3.778, 4.446, -5.662], [2.518, 7.127, -5.652], [5.038, 7.134, -5.639], [0.002, 3.559, -5.628], [2.514, 3.561, -5.634], [2.52, 9.795, -4.414], [3.778, 8.907, -4.415], [1.258, 8.911, -4.411], [1.258, 1.776, -4.408], [3.774, 1.779, -4.407], [-0.001, 9.799, -4.417], [3.776, 5.345, -4.406], [1.261, 5.344, -4.406], [2.518, 6.237, -4.398], [2.515, 2.669, -4.396], [5.035, 2.666, -4.392], [0.002, 6.234, -4.396], [0.0, 7.121, -3.147], [3.777, 4.451, -3.147], [0.0, 0.0, -3.147], [3.777, 8.011, -3.147], [0.0, 3.561, -3.147], [3.777, 0.89, -3.147], [2.518, 7.121, -3.147], [1.259, 4.451, -3.147], [2.518, 0.0, -3.147], [1.259, 8.011, -3.147], [2.518, 3.561, -3.147], [1.259, 0.89, -3.147], [1.259, 8.902, -1.888], [0.0, 6.231, -1.888], [1.259, 1.78, -1.888], [0.0, 9.792, -1.888], [1.259, 5.341, -1.888], [0.0, 2.67, -1.888], [3.777, 8.902, -1.888], [2.518, 6.231, -1.888], [3.777, 1.78, -1.888], [2.518, 9.792, -1.888], [3.777, 5.341, -1.888], [2.518, 2.67, -1.888], [2.518, 0.0, -0.629], [1.259, 8.011, -0.629], [2.518, 3.561, -0.629], [1.259, 0.89, -0.629], [2.518, 7.121, -0.629], [1.259, 4.451, -0.629], [0.0, 0.0, -0.629], [3.777, 8.011, -0.629], [0.0, 3.561, -0.629], [3.777, 0.89, -0.629], [0.0, 7.121, -0.629], [3.777, 4.451, -0.629], [3.777, 1.78, 0.629], [2.518, 9.792, 0.629], [3.777, 5.341, 0.629], [2.518, 2.67, 0.629], [3.777, 8.902, 0.629], [2.518, 6.231, 0.629], [1.259, 1.78, 0.629], [0.0, 9.792, 0.629], [1.259, 5.341, 0.629], [0.0, 2.67, 0.629], [1.259, 8.902, 0.629], [0.0, 6.231, 0.629], [0.0, 3.561, 1.888], [3.777, 0.89, 1.888], [0.0, 7.121, 1.888], [3.777, 4.451, 1.888], [0.0, 0.0, 1.888], [3.777, 8.011, 1.888], [2.518, 3.561, 1.888], [1.259, 0.89, 1.888], [2.518, 7.121, 1.888], [1.259, 4.451, 1.888], [2.518, 0.0, 1.888], [1.259, 8.011, 1.888], [1.259, 5.341, 3.147], [0.0, 2.67, 3.147], [1.259, 8.902, 3.147], [0.0, 6.231, 3.147], [1.259, 1.78, 3.147], [0.0, 9.792, 3.147], [3.777, 5.341, 3.147], [2.518, 2.67, 3.147], [3.777, 8.902, 3.147], [2.518, 6.231, 3.147], [3.777, 1.78, 3.147], [2.518, 9.792, 3.147], [1.256, 8.018, 4.383], [3.776, 8.021, 4.387], [3.776, 4.455, 4.403], [5.033, 7.131, 4.402], [2.517, 7.13, 4.402], [1.256, 4.45, 4.393], [3.78, 0.907, 4.422], [2.518, 3.563, 4.414], [1.26, 0.898, 4.421], [5.031, 3.563, 4.419], [-0.002, 0.014, 4.425], [2.525, 0.014, 4.418], [1.26, 8.902, 5.606], [3.786, 8.916, 5.618], [1.259, 5.351, 5.62], [3.778, 5.367, 5.625], [0.005, 6.218, 5.676], [2.517, 6.223, 5.676], [3.777, 1.796, 5.689], [0.013, 9.777, 5.686], [1.251, 1.788, 5.684], [2.515, 9.775, 5.68], [2.512, 2.66, 5.709], [-0.0, 2.661, 5.711], [1.261, 7.995, 6.794], [3.795, 8.011, 6.803], [1.255, 4.468, 6.812], [3.778, 4.504, 6.849], [2.526, 7.194, 6.899], [2.525, 3.653, 6.9], [3.779, 0.871, 6.901], [0.007, 7.168, 6.913], [-0.009, 3.646, 6.915], [1.256, 0.891, 6.922], [2.51, 0.035, 6.943], [0.008, 0.029, 6.97], [1.242, 8.828, 7.798], [3.828, 8.817, 7.855], [1.263, 5.238, 7.905], [3.778, 5.269, 7.932], [1.264, 1.59, 8.055], [3.781, 1.53, 8.095], [2.5, 3.351, 8.283], [0.02, 3.378, 8.318], [2.544, 6.972, 8.335], [2.515, 10.403, 8.35], [5.025, 6.968, 8.42], [0.033, 10.434, 8.461], [3.724, 7.995, 9.61], [1.312, 4.208, 9.62], [1.362, 9.438, 9.627], [3.74, 2.764, 9.72], [3.696, 0.278, 9.803], [1.358, 6.84, 9.964], [3.74, 5.407, 10.01], [1.236, 1.5, 10.104], [4.645, 9.499, 11.846], [4.676, 4.138, 11.972], [2.138, 8.197, 11.966], [2.105, 5.47, 12.022], [2.172, 2.844, 12.041], [2.151, 0.133, 12.045], [4.619, 6.855, 12.043], [4.611, 1.506, 12.086], [3.756, 8.174, 14.233], [1.271, 6.84, 14.233], [3.788, 0.135, 14.212], [1.204, 9.486, 14.186], [3.779, 2.839, 14.302], [1.272, 1.501, 14.212], [3.786, 5.483, 14.206], [1.239, 4.167, 14.26], [2.108, 8.173, 16.486], [4.624, 6.815, 16.457], [2.113, 0.134, 16.377], [4.66, 9.488, 16.418], [2.107, 2.839, 16.466], [4.623, 1.472, 16.464], [2.135, 5.48, 16.458], [4.692, 4.169, 16.491]]}, "structure_relaxed_in_r2scan": {"lattice_angstrom": [[5.035, 0.0, 0.0], [0.0, 10.682, 0.0], [-0.466, 2.017, 32.003]], "species": ["Re", "Re", "Re", "Re", "Re", "Re", "Re", "Re", "Re", "Re", "Re", "Re", "Re", "Re", "Re", "Re", "O", "O", "O", "O", "O", "O", "O", "O", "O", "O", "O", "O", "C", "C", "C", "C", "C", "C", "C", "C", "C", "C", "C", "C", "C", "C", "C", "C", "C", "C", "C", "C", "C", "C", "C", "C", "C", "C", "C", "C", "C", "C", "C", "C", "C", "C", "C", "C", "C", "C", "C", "C", "C", "C", "C", "C", "C", "C", "C", "C", "C", "C", "C", "C", "C", "C", "C", "C", "C", "C", "C", "C", "C", "C", "C", "C", "C", "C", "C", "C", "C", "C", "C", "C", "C", "C", "C", "C", "C", "C", "C", "C", "C", "C", "C", "C", "C", "C", "C", "C", "C", "C", "C", "C", "C", "C", "C", "C", "C", "C", "C", "C", "C", "C", "C", "C", "C", "C", "C", "C", "C", "C", "C", "C", "C", "C", "C", "C", "C", "C", "C", "C", "C", "C", "C", "C", "C", "C", "C", "C", "C", "C", "C", "C", "C", "C", "C", "C", "C", "C", "C", "C", "C", "C", "C", "C", "C", "C", "C", "C", "C", "C", "C", "C", "C", "C", "C", "C", "O", "O", "O", "O", "O", "O", "O", "O", "O", "O", "O", "O", "Re", "Re", "Re", "Re", "Re", "Re", "Re", "Re", "Re", "Re", "Re", "Re", "Re", "Re", "Re", "Re", "Re", "Re", "Re", "Re", "Re", "Re", "Re", "Re", "Re", "Re", "Re", "Re", "Re", "Re", "Re", "Re"], "cartesian_positions_angstrom": [[1.71, 10.076, -13.336], [4.21, 0.792, -13.349], [1.695, 4.728, -13.357], [4.192, 8.753, -13.328], [4.228, 6.129, -13.314], [4.2, 3.404, -13.212], [1.666, 7.454, -13.309], [1.688, 2.106, -13.193], [0.057, 10.09, -11.386], [2.522, 6.186, -11.333], [4.931, 4.754, -11.183], [2.537, 0.662, -11.012], [2.509, 8.809, -10.915], [4.981, 2.12, -10.87], [2.509, 3.528, -10.856], [4.991, 7.381, -10.852], [1.273, 4.605, -9.662], [1.251, 1.155, -9.644], [3.788, 1.143, -9.612], [3.75, 4.605, -9.586], [1.222, 8.228, -9.536], [3.805, 8.247, -9.516], [2.513, 10.042, -9.346], [5.041, 9.986, -9.325], [2.515, 6.346, -9.238], [-0.001, 6.33, -9.172], [2.514, 2.752, -9.102], [0.003, 2.745, -9.054], [1.256, 0.864, -8.205], [3.789, 0.856, -8.199], [5.043, 10.673, -8.185], [2.52, 0.015, -8.16], [1.264, 7.932, -8.165], [1.252, 4.406, -8.176], [3.78, 4.393, -8.156], [3.772, 7.933, -8.153], [2.519, 7.071, -8.126], [0.001, 7.092, -8.077], [2.508, 3.567, -8.058], [0.001, 3.575, -8.056], [3.777, 8.917, -6.967], [1.26, 8.916, -6.969], [1.258, 1.802, -6.945], [3.779, 1.806, -6.946], [2.518, 9.79, -6.937], [0.003, 9.789, -6.938], [1.258, 5.358, -6.944], [3.777, 5.356, -6.936], [2.519, 6.211, -6.892], [5.034, 6.217, -6.878], [2.515, 2.67, -6.864], [5.038, 2.677, -6.856], [1.258, 0.884, -5.684], [3.779, 0.887, -5.685], [3.776, 8.015, -5.68], [2.518, 0.002, -5.675], [1.26, 8.013, -5.681], [0.001, 10.679, -5.674], [1.262, 4.446, -5.664], [3.774, 4.448, -5.662], [2.518, 7.123, -5.66], [5.035, 7.123, -5.654], [0.0, 3.562, -5.631], [2.518, 3.556, -5.633], [2.517, 9.793, -4.412], [3.776, 8.903, -4.414], [1.259, 8.902, -4.416], [1.258, 1.781, -4.41], [3.779, 1.781, -4.406], [0.001, 9.792, -4.411], [3.775, 5.349, -4.406], [1.26, 5.349, -4.408], [2.518, 6.238, -4.4], [2.518, 2.669, -4.392], [5.035, 2.674, -4.393], [0.0, 6.238, -4.4], [0.0, 7.121, -3.147], [3.777, 4.451, -3.147], [0.0, 0.0, -3.147], [3.777, 8.011, -3.147], [0.0, 3.561, -3.147], [3.777, 0.89, -3.147], [2.518, 7.121, -3.147], [1.259, 4.451, -3.147], [2.518, 0.0, -3.147], [1.259, 8.011, -3.147], [2.518, 3.561, -3.147], [1.259, 0.89, -3.147], [1.259, 8.902, -1.888], [0.0, 6.231, -1.888], [1.259, 1.78, -1.888], [0.0, 9.792, -1.888], [1.259, 5.341, -1.888], [0.0, 2.67, -1.888], [3.777, 8.902, -1.888], [2.518, 6.231, -1.888], [3.777, 1.78, -1.888], [2.518, 9.792, -1.888], [3.777, 5.341, -1.888], [2.518, 2.67, -1.888], [2.518, 0.0, -0.629], [1.259, 8.011, -0.629], [2.518, 3.561, -0.629], [1.259, 0.89, -0.629], [2.518, 7.121, -0.629], [1.259, 4.451, -0.629], [0.0, 0.0, -0.629], [3.777, 8.011, -0.629], [0.0, 3.561, -0.629], [3.777, 0.89, -0.629], [0.0, 7.121, -0.629], [3.777, 4.451, -0.629], [3.777, 1.78, 0.629], [2.518, 9.792, 0.629], [3.777, 5.341, 0.629], [2.518, 2.67, 0.629], [3.777, 8.902, 0.629], [2.518, 6.231, 0.629], [1.259, 1.78, 0.629], [0.0, 9.792, 0.629], [1.259, 5.341, 0.629], [0.0, 2.67, 0.629], [1.259, 8.902, 0.629], [0.0, 6.231, 0.629], [0.0, 3.561, 1.888], [3.777, 0.89, 1.888], [0.0, 7.121, 1.888], [3.777, 4.451, 1.888], [0.0, 0.0, 1.888], [3.777, 8.011, 1.888], [2.518, 3.561, 1.888], [1.259, 0.89, 1.888], [2.518, 7.121, 1.888], [1.259, 4.451, 1.888], [2.518, 0.0, 1.888], [1.259, 8.011, 1.888], [1.259, 5.341, 3.147], [0.0, 2.67, 3.147], [1.259, 8.902, 3.147], [0.0, 6.231, 3.147], [1.259, 1.78, 3.147], [0.0, 9.792, 3.147], [3.777, 5.341, 3.147], [2.518, 2.67, 3.147], [3.777, 8.902, 3.147], [2.518, 6.231, 3.147], [3.777, 1.78, 3.147], [2.518, 9.792, 3.147], [1.258, 8.014, 4.374], [3.778, 8.014, 4.385], [3.777, 4.45, 4.399], [5.036, 7.127, 4.41], [2.518, 7.127, 4.408], [1.258, 4.45, 4.392], [3.776, 0.894, 4.412], [2.518, 3.559, 4.417], [1.259, 0.896, 4.417], [5.034, 3.558, 4.419], [-0.001, 0.011, 4.423], [2.519, 0.008, 4.424], [1.257, 8.899, 5.599], [3.781, 8.907, 5.61], [1.258, 5.353, 5.619], [3.777, 5.357, 5.634], [-0.0, 6.213, 5.686], [2.519, 6.214, 5.681], [3.777, 1.785, 5.673], [0.002, 9.773, 5.683], [1.256, 1.788, 5.68], [2.517, 9.77, 5.687], [2.516, 2.658, 5.706], [-0.0, 2.658, 5.708], [1.258, 8.001, 6.798], [3.783, 8.009, 6.801], [1.258, 4.48, 6.818], [3.779, 4.505, 6.871], [2.514, 7.18, 6.9], [2.525, 3.643, 6.896], [3.776, 0.877, 6.896], [0.004, 7.17, 6.916], [-0.005, 3.641, 6.903], [1.254, 0.899, 6.921], [2.506, 0.036, 6.942], [0.006, 0.027, 6.942], [1.265, 8.83, 7.799], [3.775, 8.822, 7.846], [1.263, 5.241, 7.914], [3.784, 5.228, 7.984], [1.251, 1.582, 8.062], [3.784, 1.534, 8.081], [2.496, 3.33, 8.26], [0.039, 3.346, 8.274], [2.543, 6.968, 8.329], [2.504, 10.441, 8.361], [5.022, 6.969, 8.4], [0.01, 10.418, 8.378], [3.784, 8.043, 9.598], [1.302, 4.192, 9.594], [1.305, 9.453, 9.614], [3.794, 2.763, 9.656], [3.774, 0.232, 9.755], [1.362, 6.82, 9.924], [3.767, 5.387, 10.078], [1.21, 1.484, 10.125], [4.6, 9.464, 11.939], [4.625, 4.117, 12.055], [2.09, 8.169, 11.954], [2.062, 5.443, 12.056], [2.099, 2.819, 12.073], [2.081, 0.098, 12.088], [4.597, 6.844, 12.102], [4.584, 1.496, 12.074], [3.68, 8.132, 14.31], [1.2, 6.813, 14.277], [3.733, 0.116, 14.228], [1.164, 9.461, 14.264], [3.684, 2.795, 14.353], [1.183, 1.471, 14.233], [3.709, 5.453, 14.23], [1.162, 4.137, 14.342], [2.117, 8.136, 16.515], [4.627, 6.776, 16.47], [2.145, 0.112, 16.392], [4.665, 9.453, 16.404], [2.092, 2.792, 16.514], [4.644, 1.435, 16.511], [2.146, 5.457, 16.441], [4.661, 4.128, 16.483]]}}], "run_times": ["structure search with the learned potential PET-MAD, 2 runs (184 to 228 atoms): 1,674 to 2,478 s each on 16 vCPUs (AMD EPYC).", "r²SCAN relaxation in our DFT code, 2 runs (184 to 228 atoms): 456 to 1,299 s each on 16 vCPUs (AMD EPYC).", "r²SCAN single point in our DFT code, 2 runs (184 to 228 atoms): 953 to 1,111 s each on 16 vCPUs (AMD EPYC, Intel Xeon)."]}